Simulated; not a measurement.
{"formula": "Hf2FeAl3", "space_group": "P6_3/mmc", "property": "magnetocrystalline anisotropy and orbital moments", "method": {"name": "r²SCAN with spin–orbit coupling, in the projected form, by second variation, summed by tetrahedra, without the spins' canting", "program": "dft", "known_error": "On 20 ferromagnetic metals in our tests, given their measured structures and orders, it had the measured easy direction for 16 and the anisotropy constant within a factor of two for 10, but another order can reverse its sign. r²SCAN has no unique form for spins that can tilt. On 60 random magnets with small cells, in the DFT code but with smearing, older PAW data and coarser k-meshes, the spin–orbit part in its multicollinear form, which we trust less, differed from the projected form's by a median of 21%, and had the other sign for 6."}, "notes": ["With so heavy an element, second variation can be a third off a self-consistent result.", "The anisotropy is for 0 K, and includes the dipolar energy. We haven't tested the orbital moments against measurements.", "The remaining notes are on the crystal's structure and ground state.", "r²SCAN can give a metal moments that are too large, or that the real one lacks, and can choose the wrong order."], "caution": "The crystal's structure or ground state is in some doubt; see the notes after the results.", "values": {"anisotropy_constant_MJ_per_m3": -4.06, "anisotropy_energy_meV_per_magnetic_atom": -2.5, "easy_plane_at_right_angles_to": "c", "direction_is_clear_of_the_k_point_error": true, "orbital_moments_μB": {"spins along c": {"Hf": -0.014, "Fe": 0.092}, "spins along [120]": {"Hf": -0.017, "Fe": 0.084}}}, "structure": {"cell": {"a": 5.204, "c": 8.403}, "sites": [["Hf", "4f", "1/3", "2/3", 0.059], ["Fe", "2a", 0, 0, 0], ["Al", "6h", 0.8332, 0.6664, 0.25]], "relaxed_in": "r²SCAN", "starting_structure": "a calculated one from the Alexandria database"}, "ground_state": {"method": "r²SCAN", "program": "dft", "energy_above_hull_meV_per_atom": 0, "magnetic_order": "antiferromagnetic"}, "notes_on_the_results": {"notes": ["In the calculated order, spins are opposed in all of the Fe–Fe pairs at 4.20 Å and in 2/3 at 5.20 Å. The real crystal's pattern can be another.", "Spin–orbit coupling is added to the collinear state by second variation. In r²SCAN the spin moments within atomic spheres are Hf ±0.09, Fe ±2.43 μB.", "The spins lie in the plane at right angles to c. Along c they cost 2.50 meV per magnetic atom more, so K = −4.06 MJ/m³, to within about 0.07 from the k-points and how they are summed. Within the plane, [120] is easier than a by 0.19 meV per magnetic atom. The order has less symmetry than the crystal, and this is for the domain whose spins are reversed by the shortest step along [110] and kept by that along a.", "In meV per magnetic atom, the energy along [120] less that along c is made of −2.53 from spin–orbit coupling in second variation with smearing, +0.04 from removing the smearing and +0.00 from the dipolar fields between the atoms (without a sample's shape). Half the change in each element's spin–orbit energy is Hf −2.10, Fe −0.46, Al −0.03. That splits what two elements cause together equally between them, and would add up to the first part if second order were exact.", "Orbital moments are means over a site's atoms, projected on orthogonalised (Löwdin) atomic orbitals, in second variation, and positive where parallel to the atom's spin.", "The dipolar part is summed over the spin density of the run without spin–orbit coupling. It leaves out each atom's field on itself, taking an atom to be all the points that lie nearest to it.", "In its projected form, r²SCAN sees the spin density only along the direction that is being tested, so a tilt of the spins away from that direction has no exchange field. Symmetry lets the spins cant when they lie along some of these directions. The projected form leaves out the energy of that canting, which can exceed the whole anisotropy, and reverse its sign.", "The finest k-mesh has 864 points. The directions' energies are summed on it by tetrahedra, which have no smearing but converge more slowly with the k-mesh. The density, the spin and orbital moments and the elements' shares have a Gaussian smearing of 0.1 eV. The PAW data and the cutoff, of 561 eV, are the defaults of the DFT code.", "The remaining notes are on the crystal's structure and ground state.", "A non-collinear magnetic order, of which none was calculated, is likely to be lower.", "In its magnetic order, a distortion shifts atoms by up to 0.01 Å, which is averaged out in the structure that is given."]}, "run_times": {"this_property": ["r²SCAN single point (24 atoms, 108 k-points, spin-polarised): 41 s on 8 vCPUs (Intel Xeon).", "NumPy and SciPy, dipolar sum over the spin density: 11 s on 8 vCPUs (Intel Xeon).", "r²SCAN single point with force-theorem magnetic anisotropy, continued from the converged state (24 atoms, 108 k-points, 864-point k-mesh for the non-self-consistent bands, spin-polarised): 8.8 min on 8 vCPUs (Intel Xeon).", "Together these used 78 vCPU-minutes."]}}